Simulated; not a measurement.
{"formula": "Zn2SiF8", "space_group": "C2/m", "property": "refractive index and optical absorption", "method": {"name": "r²SCAN by independent particles, moved to HSE06's gap, without excitons, local fields, phonons or spin–orbit coupling", "program": "dft", "known_error": "In our tests on 54 crystals with direct gaps over 1.2 eV, it missed the refractive index measured below the gap by 3% on average, while Abbe numbers were about a quarter too high, and absorption near the edge was often only half the measured."}, "notes": ["The onsets rest on HSE06's gap, which is too narrow in such halides, and leave out excitons, which lower a real edge and so take back part of that error. In our tests on five, that gap lay from 1.5 eV under the measured edge of absorption to 0.3 above it.", "The remaining notes are on the crystal's structure and ground state.", "The gap of a halide in r²SCAN is typically 25 to 35% too narrow, by our tests."], "structure": {"cell": {"a": 8.72, "b": 6.461, "c": 4.208, "beta": 90.17}, "sites": [["Zn", "4i", 0.3746, 0, 0.7529], ["Si", "2a", 0, 0, 0], ["F", "4i", 0.15, 0, 0.7436], ["F", "4i", 0.3957, 0, 0.2603], ["F", "8j", 0.0919, 0.1847, 0.2121]], "relaxed_in": "r²SCAN", "starting_structure": "a calculated one from the Alexandria database"}, "values": {"refractive_index_at_long_wavelengths": 1.46, "electronic_permittivity": 2.13, "refractive_index_at_589_nm": 1.47, "refractive_index_at_589_nm_by_polarisation": {"along b": 1.46, "at 36° from a": 1.47, "at 37° from c": 1.47}, "birefringence_at_long_wavelengths": 0.013, "birefringence_at_589_nm": 0.014, "abbe_number": 110, "onset_of_direct_absorption_at_1_per_μm_eV": 8.05, "onset_above_band_gap_eV": 0.82, "onset_of_direct_absorption_at_10_per_μm_eV": 8.8, "direct_absorption_at_589_nm_per_μm": 0, "efficiency_of_an_ideal_solar_cell_0.5_μm_thick_by_direct_absorption_percent": 0.0}, "ground_state": {"method": "r²SCAN", "program": "dft", "energy_above_hull_meV_per_atom": 65, "magnetic_order": "none"}, "notes_on_the_results": {"notes": ["Every transition is moved up by 1.82 eV, which makes the least direct gap 7.85 eV, as in HSE06. The band gap in HSE06 is 7.23 eV, and without phonons nothing is absorbed between the two.", "The transition across r²SCAN's least direct gap, at Γ, is forbidden or nearly so: its Kane energy 2|p|²/m is under 0.01 eV. The first transition at that point whose mean Kane energy is 1 eV or more lies 0.27 eV higher.", "Some polarisation reaches 1 per μm at 7.99 eV, and at 8.17 eV all of them do, a spread of 0.18 eV. The first polarisation lies along b and the last at 3° from c, 90° apart.", "Up to 15 eV, the mean ε₂, smoothed by 0.1 eV, has peaks of 0.95 at 9.9 eV and 1.0 at 11.3 eV."]}, "run_times": {"this_property": ["HSE06 single point with band energies (11 atoms, 50 k-points, bands at 4 k-points): 7 s on 16 vCPUs (AMD EPYC).", "r²SCAN single point with independent-particle optics (11 atoms, 147 k-points, 73 bands, k·p interpolation between the k-points): 42 s on 4 vCPUs (Intel Xeon).", "r²SCAN single point with independent-particle optics (11 atoms, 147 k-points, 1 k-point for the optics, 21 empty bands): 16 s on 4 vCPUs (Intel Xeon).", "Together these used 5.7 vCPU-minutes."]}}